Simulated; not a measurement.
{"formula": "CdZn3Se4", "space_group": "P-4m2", "property": "Bader charges", "method": {"name": "r²SCAN+rVV10, with Bader's analysis of the density", "program": "our DFT code", "known_error": "In our tests on over 100 crystals, our DFT code's and VASP's mean charges of an element differed by 0.01 e in the median, and by about 0.3 e at most, in perchlorates, where our DFT code's match a calculation with all the electrons."}, "notes": ["A Bader charge is not an oxidation state: in a salt it's usually smaller, and in an alloy it also counts how the atoms share the space.", "Our own script averages the atoms' charges, and gives any maximum of the density on a bond between two like atoms of a non-metal or metalloid to those atoms.", "The remaining notes are on the crystal's structure and ground state.", "The gap in r²SCAN+rVV10 is typically 20 to 30% too narrow, by our tests."], "values": {"mean_charges_e": {"Cd": 0.8, "Zn": 0.83, "Se": -0.82}, "mean_basin_volumes_Å3": {"Cd": 21.4, "Zn": 14.7, "Se": 31.3}}, "structure": {"cell": {"a": 4.051, "c": 11.604}, "sites": [["Cd", "1a", 0, 0, 0], ["Zn", "1d", 0, 0, 0.5], ["Zn", "2f", 0.5, 0.5, 0.2616], ["Se", "2g", 0, 0.5, 0.1432], ["Se", "2g", 0, 0.5, 0.6192]], "relaxed_in": "r²SCAN+rVV10", "starting_structure": "a calculated one from the Alexandria database"}, "ground_state": {"method": "r²SCAN+rVV10", "program": "our DFT code", "energy_above_hull_meV_per_atom": 10, "magnetic_order": "none"}, "run_times": {"this_property": ["Our DFT code, r²SCAN+rVV10 single point with Bader charges (8 atoms, 196 k-points): 12 s on 4 vCPUs (AMD EPYC)."]}}